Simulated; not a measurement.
{"formula": "MnFe7", "space_group": "I4/mmm", "property": "phonon spectrum", "method": {"name": "harmonic phonons by finite displacements in r²SCAN", "program": "The DFT code for the forces and phonopy 4.13 for the interpolation, with our own scripts for the force constants and sums", "known_error": "In our tests on crystals that r²SCAN makes magnetic metals, the highest optical frequency at Γ, without any longitudinal shift, was typically 4% from the measured one and at worst 19% (12 crystals), but it gave a stable ferromagnet (hcp Co) a large imaginary mode in two programs."}, "notes": ["The force constants are from frozen waves at 10 distinct wavevectors, on a superlattice that is at least 11 Å across.", "The electrons are smeared by 0.15 eV, which weakens any anomaly that comes from the Fermi surface.", "The sums over the modes are given whether or not the crystal survives to each temperature, and leave out anharmonicity, thermal expansion, the electrons' part and the spins' part.", "The k-points can move a metal's low modes far: in our tests a denser mesh raised one by half in one metal, and made a large imaginary one real in another.", "An instability that the Fermi surface causes between the calculated wavevectors could be missed, as could a weak one to a uniform strain.", "The Debye temperature is that of a Debye spectrum with the same mean frequency, and can lie far from the usual one, which rests on the sound waves.", "The dispersion's lines are in the reciprocal axes of the conventional cell, and run from Γ up to the wave that doubles the primitive cell. A point with * is interpolated, which is least sure for the lowest branches, and can make a real mode imaginary.", "Wavevectors q are in the reciprocal axes of the conventional cell.", "The remaining notes are on the crystal's structure and ground state.", "r²SCAN puts the magnetic metals Cr, Fe and Co too low in energy beside many of their compounds, so one that has been made can seem unstable, most of all where that element is among its competing phases.", "r²SCAN can give a metal moments that are too large, or that the real one lacks, and can choose the wrong order."], "values": {"has_imaginary_modes": false, "highest_frequency_cm-1": 295, "optical_frequencies_at_gamma_cm-1": [149, 149, 156, 156, 188, 188, 202, 202, 208, 216, 219, 220, 220, 230, 230, 230, 265, 265, 278, 292, 292], "frequencies_at_zone_boundary_cm-1": {"q = (1/2, 0, 1/2)": [94, 100, 116, 131, 140, 147, 152, 154, 164, 179, 181, 212, 221, 222, 225, 231, 232, 260, 260, 263, 264, 279, 283, 289], "q = (0, 0, 1)": [101, 101, 109, 109, 125, 125, 128, 146, 200, 202, 202, 207, 207, 216, 237, 240, 244, 244, 268, 268, 268, 272, 290, 290], "q = (1/2, 1/2, 0)": [105, 119, 120, 143, 146, 163, 185, 191, 200, 204, 204, 212, 214, 217, 218, 225, 236, 238, 244, 254, 262, 278, 282, 294]}, "dispersion_cm-1": {"(ζ, 0, 0)": {"ζ = 0": [0, 0, 0, 149, 149, 156, 156, 188, 188, 202, 202, 208, 216, 219, 220, 221, 230, 230, 230, 265, 265, 278, 292, 292], "ζ = 1/4*": [41, 79, 118, 137, 138, 148, 153, 161, 174, 180, 186, 193, 203, 226, 227, 234, 236, 258, 260, 266, 271, 281, 283, 292], "ζ = 1/2": [82, 116, 126, 128, 133, 144, 148, 153, 173, 174, 200, 201, 207, 217, 230, 236, 241, 259, 260, 263, 265, 279, 283, 289], "ζ = 3/4*": [83, 91, 111, 113, 119, 141, 170, 171, 182, 197, 198, 207, 211, 221, 225, 241, 242, 242, 243, 265, 266, 281, 287, 288], "ζ = 1": [101, 101, 109, 109, 125, 125, 128, 146, 200, 202, 202, 207, 207, 216, 237, 240, 244, 244, 268, 268, 268, 272, 290, 290]}, "(ζ, ζ, 0)": {"ζ = 0": [0, 0, 0, 149, 149, 156, 156, 188, 188, 202, 202, 208, 216, 219, 220, 221, 230, 230, 230, 265, 265, 278, 292, 292], "ζ = 1/8*": [56, 56, 73, 140, 144, 150, 157, 172, 177, 195, 197, 202, 204, 214, 220, 229, 237, 239, 256, 269, 275, 279, 288, 289], "ζ = 1/4": [102, 107, 127, 132, 136, 136, 147, 157, 161, 192, 196, 199, 209, 210, 228, 239, 242, 248, 262, 268, 280, 282, 286, 288], "ζ = 3/8*": [108, 121, 123, 140, 149, 153, 159, 161, 184, 198, 204, 208, 209, 221, 230, 237, 238, 240, 245, 261, 269, 282, 283, 293], "ζ = 1/2": [105, 119, 120, 143, 146, 163, 185, 191, 200, 204, 204, 212, 214, 217, 218, 225, 236, 238, 244, 254, 262, 278, 282, 294]}, "(0, 0, ζ)": {"ζ = 0": [0, 0, 0, 149, 149, 156, 156, 188, 188, 202, 202, 208, 216, 219, 220, 221, 230, 230, 230, 265, 265, 278, 292, 292], "ζ = 1/4*": [27, 27, 37, 142, 142, 158, 158, 183, 183, 202, 207, 211, 211, 213, 224, 227, 230, 230, 240, 265, 265, 278, 292, 292], "ζ = 1/2": [54, 54, 73, 133, 133, 146, 146, 187, 187, 187, 198, 213, 217, 217, 230, 233, 233, 235, 251, 266, 266, 278, 292, 292], "ζ = 3/4*": [80, 80, 106, 126, 126, 129, 129, 164, 196, 196, 199, 213, 213, 215, 235, 239, 240, 240, 261, 268, 268, 276, 291, 291], "ζ = 1": [101, 101, 109, 109, 125, 125, 128, 146, 200, 202, 202, 207, 207, 216, 237, 240, 244, 244, 268, 268, 268, 272, 290, 290]}}, "density_of_states": {"bin_width_cm-1": 20, "percent_of_modes": [0, 0, 1, 1, 3, 5, 9, 9, 8, 9, 11, 13, 10, 10, 10]}, "mean_frequency_cm-1": 201, "mean_frequency_by_element_cm-1": {"Mn": 202, "Fe": 201}, "debye_temperature_of_the_mean_frequency_K": 386, "widest_gap_cm-1": 0, "zero_point_energy_meV_per_atom": 37.4, "vibrational_free_energy_meV_per_atom": {"50 K": 37, "100 K": 35, "200 K": 21, "298 K": -3, "600 K": -120, "1000 K": -334}, "vibrational_entropy_J_per_K_mol_atoms": {"50 K": 1.5, "100 K": 7.2, "200 K": 19.3, "298 K": 28.1, "600 K": 44.8, "1000 K": 57.3}, "isochoric_heat_capacity_J_per_K_mol_atoms": {"50 K": 4.1, "100 K": 13.2, "200 K": 20.8, "298 K": 22.9, "600 K": 24.4, "1000 K": 24.8}, "isochoric_specific_heat_at_298_K_J_per_g_K": 0.412, "mean_on_site_force_constant_N_per_m": {"Mn": 149, "Fe": 144}, "rms_displacement_along_one_axis_at_298_K_Å": {"Mn": 0.078, "Fe": 0.072}, "rms_displacement_along_one_axis_at_0_K_Å": {"Mn": 0.043, "Fe": 0.041}, "rms_displacement_by_axis_at_298_K_Å": {"Mn": {"c": 0.074, "perpendicular to c": 0.08}, "Fe": {"c": 0.073, "perpendicular to c": 0.072}}}, "structure": {"cell": {"a": 4.098, "c": 11.614}, "sites": [["Mn", "2a", 0, 0, 0], ["Fe", "2b", 0, 0, 0.5], ["Fe", "4e", 0, 0, 0.2483], ["Fe", "8g", 0, 0.5, 0.1295]], "relaxed_in": "r²SCAN", "starting_structure": "a calculated one from the Alexandria database"}, "ground_state": {"method": "r²SCAN", "program": "dft", "energy_above_hull_meV_per_atom": 59, "magnetic_order": "ferromagnetic"}, "notes_on_the_results": {"notes": ["The zone's boundary is listed only where a wave doubles the cell. The softest mode there has 69% of its kinetic energy on Fe and 31% on Mn, and moves the atoms mostly perpendicular to c. Mn moves furthest.", "The spectrum has no gap wider than 6 cm⁻¹.", "The forces are those of its calculated ferromagnetic order at 0 K."]}, "run_times": {"this_property": ["r²SCAN single point (8 atoms, 1,152 k-points, spin-polarised): 75 s on 4 vCPUs (Intel Xeon).", "r²SCAN single point, 51 runs (spin-polarised): from 88 s (8 atoms, 1,152 k-points) to 27 min (32 atoms, 288 k-points) on 16 vCPUs, summing to 8.5 h.", "phonopy, phonon spectrum and thermal properties from given force constants (8 atoms): 2 s on 4 vCPUs (AMD EPYC).", "phonopy, phonon density of states from given force constants (8 atoms): 2 s on 4 vCPUs (AMD EPYC).", "phonopy, phonon dispersion from given force constants (8 atoms): 2 s on 4 vCPUs (AMD EPYC).", "Together these used 135 vCPU-hours."]}}